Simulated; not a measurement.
{"formula": "Ba3AlSn2", "space_group": "Pnma", "property": "Bader charges", "method": {"name": "r²SCAN, with Bader's analysis of the density", "program": "our DFT code", "known_error": "In our tests on over 100 crystals, our DFT code's and VASP's mean charges of an element differed by 0.01 e in the median, and by about 0.3 e at most, in perchlorates, where our DFT code's match a calculation with all the electrons."}, "notes": ["Sites are numbered by element in the order of the structure's list, and are given only where an element's atoms differ by 0.05 e or more.", "A Bader charge is not an oxidation state: in a salt it's usually smaller, and in an alloy it also counts how the atoms share the space.", "Our own script averages the atoms' charges, and gives any maximum of the density on a bond between two like atoms of a non-metal or metalloid to those atoms.", "Electrons between the atoms, as in an electride, count as an atom's unless the density has a maximum there.", "The values leave out spin–orbit coupling."], "caution": "The crystal's structure or ground state is in some doubt; see the notes after the results.", "values": {"mean_charges_e": {"Ba": 1.17, "Al": 0.05, "Sn": -1.78}, "charges_of_unlike_sites_e": {"Ba1": 1.2, "Ba2": 1.13, "Ba3": 1.18, "Sn1": -1.87, "Sn2": -1.69}, "mean_basin_volumes_Å3": {"Ba": 33.9, "Al": 27.7, "Sn": 53.8}}, "structure": {"cell": {"a": 13.806, "b": 4.844, "c": 14.174}, "sites": [["Ba", "4c", 0.0708, 0.25, 0.1169], ["Ba", "4c", 0.1936, 0.25, 0.7989], ["Ba", "4c", 0.3784, 0.25, 0.0564], ["Al", "4c", 0.1415, 0.25, 0.3599], ["Sn", "4c", 0.3003, 0.25, 0.4808], ["Sn", "4c", 0.4595, 0.25, 0.8173]], "relaxed_in": "r²SCAN", "starting_structure": "a calculated one from the Alexandria database"}, "ground_state": {"method": "r²SCAN", "program": "our DFT code", "energy_above_hull_meV_per_atom": 55, "magnetic_order": "antiferromagnetic"}, "notes_on_the_results": {"notes": ["The remaining notes are on the crystal's structure and ground state.", "Only some starts reach its moments, and DFT often gives such a metal moments that the real one lacks, so this one's may not be real."]}, "run_times": {"this_property": ["Our DFT code, r²SCAN single point with Bader charges (48 atoms, 54 k-points, spin-polarised): 5.1 min on 16 vCPUs (AMD EPYC)."]}}